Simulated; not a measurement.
{"formula": "Ba2RhCu", "space_group": "R3m", "property": "relaxed structure and formation energy", "method": {"name": "r²SCAN+rVV10", "program": "dft", "known_error": "On layered crystals in our tests, it missed measured formation enthalpies by 0.08 eV per atom and volumes by 1.9% on average. Its competing phases and elements may have used any of our builds. Put on one zero, their energies agreed within 0.13 meV per atom in nine of ten, but about one magnetic run in fifty ended in another state."}, "notes": ["A learned potential took the relaxation's first steps, and DFT finished it. No distortion of lower symmetry was looked for, except any that an order of spins or orbitals brings, so the crystal may be unstable against one.", "The hull is built from a list of measured and predicted phases of these elements, in the same method. Most of those were relaxed by a learned potential and then loosely by DFT, which in a few left the potential's cell as it was.", "In our tests the cohesive energies of 22 transition metals missed by 0.4 eV per atom on average, and a compound carries its elements' errors in proportion.", "The states at the Fermi level are averaged over about 0.1 eV.", "A label such as Ba1 counts that element's sites, in the structure's order.", "The formation energy is relative to bcc Ba, fcc Rh and fcc Cu."], "values": {"formation_energy_eV_per_atom": -0.172, "energy_above_hull_meV_per_atom": 0, "cohesive_energy_eV_per_atom": 3.77, "band_gap_eV": 0.0, "states_at_fermi_level_per_eV_per_atom": 0.33, "unenhanced_sommerfeld_coefficient_mJ_per_K2_per_mol_of_atoms": 0.79, "density_g_per_cm3": 5.31, "volume_Å3_per_atom": 34.51, "magnetic_order": "none", "dimensions_of_bonding": 2, "is_polar": true, "nearest_neighbours_Å": {"Rh–Cu": 2.52, "Ba–Rh": 3.23, "Ba–Cu": 3.24}, "neighbours": {"Ba1": "3 Rh at 3.23 Å and 3 Cu at 3.24 Å", "Ba2": "3 Cu at 3.24 Å and 3 Rh at 3.24 Å", "Rh": "3 Cu at 2.52 Å and 6 Ba (3 at 3.23 and 3 at 3.24 Å)", "Cu": "3 Rh at 2.52 Å and 6 Ba at 3.24 Å"}, "lowest_mixture_of_other_formulas": [{"formula": "Ba3Rh", "space_group": "C2/m", "share_of_atoms": 0.571, "formation_energy_eV_per_atom": -0.191, "structure_is_by_analogy": true}, {"formula": "Cu", "share_of_atoms": 0.25}, {"formula": "Ba2Rh3", "space_group": "Cmce", "share_of_atoms": 0.179, "formation_energy_eV_per_atom": -0.186, "structure_is_from": "OQMD"}], "energy_above_that_mixture_meV_per_atom": -29}, "structure": {"cell": {"a": 4.368, "c": 25.065}, "sites": [["Ba", "3a", 0, 0, 0], ["Ba", "3a", 0, 0, 0.1619], ["Rh", "3a", 0, 0, 0.4142], ["Cu", "3a", 0, 0, 0.7477]], "relaxed_in": "r²SCAN+rVV10", "before_relaxation": {"source": "a calculated one from the Alexandria database", "space_group": "R3m", "cell": {"a": 4.459, "c": 25.143}, "sites": [["Ba", "3a", 0, 0, 0], ["Ba", "3a", 0, 0, 0.1622], ["Rh", "3a", 0, 0, 0.4143], ["Cu", "3a", 0, 0, 0.7478]]}}, "notes_on_the_results": {"notes": ["The strongest bonds, judged by their lengths, form layers, and the shortest contact between those is Ba–Ba at 4.98 Å.", "Another structure of this formula, one from OQMD in space group P6_3/mmc, is level with the crystal, and has nearly the same volume.", "No lower state came from starting with parallel spins. The first, coarse run had moments, which died in the relaxation."]}, "run_times": {"relaxation_and_ground_state": ["The learned potential PET-MAD, first guess at the structure, which DFT may not use (4 atoms): 16 s on 4 vCPUs (AMD EPYC).", "r²SCAN+rVV10 single point, 4 runs (4 atoms): from 10 s (256 k-points, light settings) to 17 s (256 k-points, spin-polarised, light settings) on 4 vCPUs (AMD EPYC), summing to 53 s.", "r²SCAN+rVV10 relaxation, 2 runs (4 atoms): 23 s (338 k-points, spin-polarised, 6 steps) and 27 s (1,728 k-points, 5 steps) on 16 vCPUs (AMD EPYC).", "r²SCAN+rVV10 single point with band energies (4 atoms, 392 k-points, bands at 180 k-points): 28 s on 4 vCPUs (AMD EPYC).", "Together these used 20 vCPU-minutes."]}}